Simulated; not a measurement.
{"formula": "YbRu2Si2", "space_group": "I4/mmm", "property": "Mössbauer parameters", "of": {"nucleus": "99Ru"}, "method": {"name": "r²SCAN", "program": "dft", "known_error": "In our tests its isomer shifts missed 11 measured ones by 0.06 mm/s on average, of a range of 1.9."}, "notes": ["The parameters are for atoms at rest. Velocities are for the γ ray of 89.4 keV. The coupling is eQVzz, for the excited level's tabulated quadrupole moment Q of +231 mb (Stone, IAEA, INDC(NDS)-0833, 2021).", "The hyperfine field rests on the calculated magnetic order, leaves out its orbital and dipolar parts, which can be as large, and isn't given as a value. In our tests on two oxides, with parallel spins, it was 0.9 and 2.9 times the measured one.", "The isomer shift is against Ru metal, from the density at the nucleus by a straight line that is fitted to the measured shifts of 11 sites. Four of those are complex ions, which we calculated in salts of our own choice. We haven't compared this nucleus's calculated couplings with measured ones.", "Spin–orbit coupling is left out, which can move the gradients at and beside Yb. In our tests it moved some heavy elements' by next to nothing, and Bi's in Bi₂Se₃ by over half.", "The gradients are those of the magnetic state, whose order, uneven filling of the orbitals or slight distortion can give a site a gradient or an asymmetry that the structure's symmetry forbids.", "The remaining notes are on the crystal's structure and ground state.", "r²SCAN binds trivalent Yb too weakly, by about 0.6 eV for each Yb atom beyond its usual error, and divalent YbCl₂ by 0.4, in our tests against measurement. It also puts Yb's filled 4f levels too high, which narrows the gap of a compound of divalent Yb or closes it."], "caution": "The crystal's structure or ground state is in some doubt; see the notes after the results.", "values": {"sites": {"Ru": {"isomer_shift_mm_per_s": -0.29, "quadrupole_coupling_mm_per_s": 0.62, "Vzz_1e21_V_per_m2": 8.05, "asymmetry": 0.02, "Vzz_axis": "along c", "contact_hyperfine_field_T": null}}}, "structure": {"cell": {"a": 4.167, "c": 9.524}, "sites": [["Yb", "2a", 0, 0, 0], ["Ru", "4d", 0, 0.5, 0.25], ["Si", "4e", 0, 0, 0.3664]], "relaxed_in": "r²SCAN", "starting_structure": "a calculated one from the Materials Project"}, "ground_state": {"method": "r²SCAN", "program": "dft", "energy_above_hull_meV_per_atom": 0, "magnetic_order": "antiferromagnetic"}, "notes_on_the_results": {"notes": ["At Ru the calculation gives a contact hyperfine field of size 0.5 T.", "By Löwdin's projections, Ru's d orbitals hold 7.56 electrons, and dxy + dx²−y² − (dxz + dyz)/2 − dz² is −0.18, with z along the axis of Vzz. These counts move charge from anions to cations, so they compare only between sites with like neighbours, and to about 0.03 electron. A positive imbalance makes Vzz more positive, but uneven p orbitals, which aren't counted, often outweigh it.", "The remaining notes are on the crystal's structure and ground state.", "DFT often gives a metal weak moments that the real one lacks, so this one's may not be real.", "Spin–orbit coupling takes the ground state's density of states at the Fermi level from 1.16 to 1.77 per eV per atom. So large a change may come from a sharp peak, and is then unreliable.", "Spin–orbit coupling takes the ground state's largest spin moment from 0.36 to 0.24 μB."]}, "run_times": {"this_property": ["r²SCAN single point with electric field gradients, with its SCF unconverged, 2 runs (10 atoms, spin-polarised): 5.7 min (1,152 k-points) and 13 min (2,688 k-points) on 16 vCPUs (AMD EPYC).", "r²SCAN single point with electric field gradients (10 atoms, 2,688 k-points, spin-polarised): 9.7 min on 16 vCPUs (AMD EPYC).", "r²SCAN single point with electric field gradients (10 atoms, 1,152 k-points, spin-polarised): 7.7 min on 32 vCPUs (AMD EPYC).", "r²SCAN single point (10 atoms, 576 k-points, spin-polarised): 9.4 min on 16 vCPUs (AMD EPYC).", "Together these used 14 vCPU-hours."]}}